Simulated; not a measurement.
{"formula": "Sb3AsS6", "space_group": "Cmc2_1", "property": "infrared spectrum", "method": {"name": "r²SCAN+rVV10, from the harmonic vibrations at Γ and the Born charges, with the response to a field in r²SCAN", "program": "dft", "known_error": "In our tests of r²SCAN on 200 measured infrared and Raman lines of 41 crystals, half of the frequencies were within 1.6% and nine in ten within 7%, soft ones worst, but no intensity was compared with a measurement."}, "notes": ["By symmetry, the optical modes are 13A2, seen in Raman spectra alone; and 16A1 + 12B1 + 16B2, seen in both Raman and infrared spectra.", "Only a few kinds of bond are examined in naming a mode's motion, so it may also stretch others.", "The lines are at their harmonic, transverse frequencies, and a negative one is imaginary. Stability away from Γ wasn't calculated. Intensities are areas, averaged over directions and for a mole of the formula as it's written. A relative one has the largest as 100, and is null where symmetry forbids the line. Brackets give the direction of the field that is absorbed. Only the main shares of the kinetic energy are given.", "The values leave out spin–orbit coupling.", "The remaining notes are on the crystal's structure and ground state.", "The gap in r²SCAN+rVV10 is typically 20 to 30% too narrow, by our tests."], "caution": "Some of these results are doubtful; see the notes after them.", "values": {"infrared_active_lines": 44, "strongest_line_cm-1": 259, "its_intensity_km_per_mol": 1423, "total_intensity_km_per_mol": 4420, "highest_polar_longitudinal_frequency_cm-1": 376, "lines": [{"frequency_cm-1": -16, "symmetry": "B1 (∥ a)", "relative_intensity": 1, "raman_active": true, "kinetic_energy": "S 49%, Sb 44%"}, {"frequency_cm-1": 9, "symmetry": "A2", "relative_intensity": null, "raman_active": true, "kinetic_energy": "S 68%, Sb 28%"}, {"frequency_cm-1": 40, "symmetry": "A2", "relative_intensity": null, "raman_active": true, "kinetic_energy": "Sb 72%, S 25%"}, {"frequency_cm-1": 40, "symmetry": "B1 (∥ a)", "relative_intensity": 0, "raman_active": true, "kinetic_energy": "S 74%, As 20%"}, {"frequency_cm-1": 42, "symmetry": "A1 (∥ c)", "relative_intensity": 0, "raman_active": true, "kinetic_energy": "Sb 47%, S 39%"}, {"frequency_cm-1": 44, "symmetry": "B2 (∥ b)", "relative_intensity": 1, "raman_active": true, "kinetic_energy": "Sb 38%, S 32%, As 30%"}, {"frequency_cm-1": 54, "symmetry": "B2 (∥ b)", "relative_intensity": 0, "raman_active": true, "kinetic_energy": "Sb 71%, S 20%"}, {"frequency_cm-1": 57, "symmetry": "B1 (∥ a)", "relative_intensity": 0, "raman_active": true, "kinetic_energy": "Sb 80%, S 20%"}, {"frequency_cm-1": 57, "symmetry": "A2", "relative_intensity": null, "raman_active": true, "kinetic_energy": "Sb 50%, As 27%, S 23%"}, {"frequency_cm-1": 62, "symmetry": "A1 (∥ c)", "relative_intensity": 1, "raman_active": true, "kinetic_energy": "As 39%, Sb 31%, S 30%"}, {"frequency_cm-1": 74, "symmetry": "A2", "relative_intensity": null, "raman_active": true, "kinetic_energy": "S 57%, Sb 42%"}, {"frequency_cm-1": 75, "symmetry": "B2 (∥ b)", "relative_intensity": 0, "raman_active": true, "kinetic_energy": "Sb 80%, S 15%"}, {"frequency_cm-1": 77, "symmetry": "A1 (∥ c)", "relative_intensity": 1, "raman_active": true, "kinetic_energy": "Sb 74%, S 25%"}, {"frequency_cm-1": 87, "symmetry": "A2", "relative_intensity": null, "raman_active": true, "kinetic_energy": "Sb 79%, S 16%"}, {"frequency_cm-1": 87, "symmetry": "B1 (∥ a)", "relative_intensity": 0, "raman_active": true, "kinetic_energy": "S 53%, Sb 37%"}, {"frequency_cm-1": 93, "symmetry": "B2 (∥ b)", "relative_intensity": 0, "raman_active": true, "kinetic_energy": "Sb 38%, As 34%, S 29%"}, {"frequency_cm-1": 97, "symmetry": "A1 (∥ c)", "relative_intensity": 0, "raman_active": true, "kinetic_energy": "Sb 68%, S 31%"}, {"frequency_cm-1": 102, "symmetry": "A1 (∥ c)", "relative_intensity": 0, "raman_active": true, "kinetic_energy": "Sb 78%, S 18%"}, {"frequency_cm-1": 104, "symmetry": "A2", "relative_intensity": null, "raman_active": true, "kinetic_energy": "S 52%, As 24%, Sb 24%"}, {"frequency_cm-1": 113, "symmetry": "B2 (∥ b)", "relative_intensity": 0, "raman_active": true, "kinetic_energy": "Sb 71%, S 28%"}, {"frequency_cm-1": 115, "symmetry": "B1 (∥ a)", "relative_intensity": 3, "raman_active": true, "kinetic_energy": "S 50%, Sb 49%"}, {"frequency_cm-1": 122, "symmetry": "A2", "relative_intensity": null, "raman_active": true, "kinetic_energy": "S 61%, Sb 35%"}, {"frequency_cm-1": 125, "symmetry": "B1 (∥ a)", "relative_intensity": 0, "raman_active": true, "kinetic_energy": "Sb 55%, S 32%"}, {"frequency_cm-1": 125, "symmetry": "A1 (∥ c)", "relative_intensity": 0, "raman_active": true, "kinetic_energy": "S 72%, Sb 23%"}, {"frequency_cm-1": 128, "symmetry": "B2 (∥ b)", "relative_intensity": 0, "raman_active": true, "kinetic_energy": "S 76%, Sb 18%"}, {"frequency_cm-1": 135, "symmetry": "A1 (∥ c)", "relative_intensity": 12, "raman_active": true, "kinetic_energy": "S 82%"}, {"frequency_cm-1": 144, "symmetry": "B1 (∥ a)", "relative_intensity": 7, "raman_active": true, "kinetic_energy": "S 82%"}, {"frequency_cm-1": 146, "symmetry": "A2", "relative_intensity": null, "raman_active": true, "kinetic_energy": "S 82%, Sb 17%"}, {"frequency_cm-1": 159, "symmetry": "B2 (∥ b)", "relative_intensity": 11, "raman_active": true, "kinetic_energy": "S 90%"}, {"frequency_cm-1": 164, "symmetry": "A1 (∥ c)", "relative_intensity": 3, "raman_active": true, "kinetic_energy": "As 39%, Sb 34%, S 27%"}, {"frequency_cm-1": 168, "symmetry": "B2 (∥ b)", "relative_intensity": 0, "raman_active": true, "kinetic_energy": "S 53%, Sb 27%, As 20%"}, {"frequency_cm-1": 180, "symmetry": "A1 (∥ c)", "relative_intensity": 2, "raman_active": true, "kinetic_energy": "S 79%"}, {"frequency_cm-1": 186, "symmetry": "B2 (∥ b)", "relative_intensity": 0, "raman_active": true, "kinetic_energy": "S 59%, Sb 21%, As 20%"}, {"frequency_cm-1": 203, "symmetry": "A1 (∥ c)", "relative_intensity": 12, "raman_active": true, "kinetic_energy": "S 68%, As 23%"}, {"frequency_cm-1": 203, "symmetry": "B2 (∥ b)", "relative_intensity": 1, "raman_active": true, "kinetic_energy": "S 64%, As 24%"}, {"frequency_cm-1": 232, "symmetry": "A2", "relative_intensity": null, "raman_active": true, "kinetic_energy": "S 81%, Sb 19%"}, {"frequency_cm-1": 237, "symmetry": "B1 (∥ a)", "relative_intensity": 17, "raman_active": true, "kinetic_energy": "S 85%"}, {"frequency_cm-1": 248, "symmetry": "B2 (∥ b)", "relative_intensity": 37, "raman_active": true, "kinetic_energy": "S 79%, Sb 20%"}, {"frequency_cm-1": 259, "symmetry": "B1 (∥ a)", "relative_intensity": 100, "raman_active": true, "kinetic_energy": "S 86%"}, {"frequency_cm-1": 260, "symmetry": "B1 (∥ a)", "relative_intensity": 0, "raman_active": true, "kinetic_energy": "S 80%, Sb 20%"}, {"frequency_cm-1": 261, "symmetry": "A1 (∥ c)", "relative_intensity": 0, "raman_active": true, "kinetic_energy": "S 82%, Sb 17%"}, {"frequency_cm-1": 269, "symmetry": "A2", "relative_intensity": null, "raman_active": true, "kinetic_energy": "S 88%"}, {"frequency_cm-1": 273, "symmetry": "A1 (∥ c)", "relative_intensity": 18, "raman_active": true, "kinetic_energy": "S 86%"}, {"frequency_cm-1": 274, "symmetry": "A2", "relative_intensity": null, "raman_active": true, "kinetic_energy": "S 87%"}, {"frequency_cm-1": 283, "symmetry": "B2 (∥ b)", "relative_intensity": 18, "raman_active": true, "kinetic_energy": "S 81%, Sb 16%"}, {"frequency_cm-1": 297, "symmetry": "B2 (∥ b)", "relative_intensity": 13, "raman_active": true, "kinetic_energy": "S 90%", "motion": "stretches As–S"}, {"frequency_cm-1": 300, "symmetry": "A1 (∥ c)", "relative_intensity": 1, "raman_active": true, "kinetic_energy": "S 89%"}, {"frequency_cm-1": 301, "symmetry": "A1 (∥ c)", "relative_intensity": 0, "raman_active": true, "kinetic_energy": "S 76%, Sb 22%"}, {"frequency_cm-1": 307, "symmetry": "B2 (∥ b)", "relative_intensity": 0, "raman_active": true, "kinetic_energy": "S 86%"}, {"frequency_cm-1": 318, "symmetry": "A2", "relative_intensity": null, "raman_active": true, "kinetic_energy": "S 90%"}, {"frequency_cm-1": 323, "symmetry": "B1 (∥ a)", "relative_intensity": 0, "raman_active": true, "kinetic_energy": "S 87%"}, {"frequency_cm-1": 337, "symmetry": "A1 (∥ c)", "relative_intensity": 27, "raman_active": true, "kinetic_energy": "S 89%"}, {"frequency_cm-1": 340, "symmetry": "B1 (∥ a)", "relative_intensity": 12, "raman_active": true, "kinetic_energy": "S 73%, As 25%", "motion": "stretches As–S"}, {"frequency_cm-1": 345, "symmetry": "B2 (∥ b)", "relative_intensity": 0, "raman_active": true, "kinetic_energy": "S 90%"}, {"frequency_cm-1": 351, "symmetry": "A2", "relative_intensity": null, "raman_active": true, "kinetic_energy": "S 72%, As 25%", "motion": "stretches As–S"}, {"frequency_cm-1": 371, "symmetry": "B2 (∥ b)", "relative_intensity": 0, "raman_active": true, "kinetic_energy": "S 77%, As 23%", "motion": "stretches As–S"}, {"frequency_cm-1": 373, "symmetry": "A1 (∥ c)", "relative_intensity": 3, "raman_active": true, "kinetic_energy": "S 77%, As 22%", "motion": "stretches As–S"}]}, "structure": {"cell": {"a": 10.45, "b": 15.54, "c": 6.658}, "sites": [["Sb", "4a", 0, 0.1093, 0], ["Sb", "8b", 0.1907, 0.3799, 0.103], ["As", "4a", 0, 0.3273, 0.529], ["S", "4a", 0, 0.2544, 0.8337], ["S", "4a", 0, 0.4619, 0.2236], ["S", "8b", 0.1625, 0.2635, 0.3622], ["S", "8b", 0.17, 0.029, 0.8213]], "relaxed_in": "r²SCAN+rVV10", "starting_structure": "a calculated one from the Alexandria database"}, "ground_state": {"method": "r²SCAN+rVV10", "program": "dft", "energy_above_hull_meV_per_atom": 102, "magnetic_order": "none"}, "notes_on_the_results": {"notes": ["The Born charges, as means over directions and each element's atoms, are 3.32 for Sb, 2.66 for As and −2.10 for S. A line's dipole needn't follow from the mean Born charges, since their principal values run from 1.50 to 4.68 for Sb, from 0.79 to 4.60 for As and from −4.02 to −0.81 for S.", "The lowest vibration at Γ, at 16i cm⁻¹, is too near zero to tell whether the crystal would distort.", "The remaining notes are on the crystal's structure and ground state.", "The crystal's relaxation moved far from the starting structure.", "Another structure of this formula, one from the Materials Project in space group Pmc2_1, whose strongest bonds, judged by their lengths, form chains, lies 82 meV per atom below the crystal."]}, "run_times": {"this_property": ["r²SCAN+rVV10 finite-difference Γ-point phonons with their ground state (20 atoms, 32 k-points): 6.4 min on 16 vCPUs (Intel Xeon).", "r²SCAN DFPT permittivity and Born charges with their ground state (20 atoms, 32 k-points, further k-points of its own for the field's response): 40 s on 16 vCPUs (Intel Xeon).", "Together these used 1.9 vCPU-hours."]}}